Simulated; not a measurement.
{"formula": "Cs2TlF4", "space_group": "I4/mmm", "property": "relaxed structure and formation energy", "method": {"name": "r²SCAN", "program": "our DFT code", "known_error": "On oxides and halides in our tests, it missed measured formation enthalpies by 0.07 eV per atom and volumes by 1% on average. Its competing phases and elements may have used any of our builds. Put on one zero, their energies agreed within 0.13 meV per atom in nine of ten, but about one magnetic run in fifty ended in another state."}, "notes": ["A learned potential took the relaxation's first steps, and DFT finished it. No distortion of lower symmetry was looked for, except any that an order of spins or orbitals brings, so the crystal may be unstable against one.", "The values with spin–orbit coupling rest on a further run, with no atom moved. All the others leave it out. In our tests on six compounds, our DFT code and VASP differed by 0.01 eV per atom on average in the coupling's effect on the formation energy.", "The hull is built from a list of measured and predicted phases of these elements, in the same method. Most of those were relaxed by a learned potential and then loosely by DFT, which in a few left the potential's cell as it was.", "Without spin–orbit coupling, which lowers free atoms of Tl, Pb, Bi and Po, the cohesive energy is too high.", "The states at the Fermi level are averaged over about 0.1 eV.", "A label such as F1 counts that element's sites, in the structure's order.", "The formation energy is relative to bcc Cs, hcp Tl and F₂ molecules.", "Our list of phases has no other structure of this formula, so none was compared."], "values": {"formation_energy_eV_per_atom": -2.498, "energy_above_hull_meV_per_atom": 73, "cohesive_energy_eV_per_atom": 3.49, "band_gap_eV": 0.0, "states_at_fermi_level_per_eV_per_atom": 0.16, "unenhanced_sommerfeld_coefficient_mJ_per_K2_per_mol_of_atoms": 0.38, "density_g_per_cm3": 5.53, "volume_Å3_per_atom": 23.41, "magnetic_order": "none", "formation_energy_with_spin_orbit_eV_per_atom": -2.477, "band_gap_with_spin_orbit_eV": 0.0, "states_at_fermi_level_with_spin_orbit_per_eV_per_atom": 0.16, "dimensions_of_bonding": 3, "is_polar": false, "nearest_neighbours_Å": {"Tl–F": 2.34, "Cs–F": 2.9}, "neighbours": {"Cs": "9 F (1 at 2.90, 4 at 3.21 and 4 at 3.31 Å)", "Tl": "6 F (4 at 2.34 and 2 at 2.39 Å) [TlF₆ octahedron]", "F1": "2 Tl at 2.34 Å (180° apart) and 4 Cs at 3.21 Å", "F2": "1 Tl at 2.39 Å and 5 Cs (1 at 2.90 and 4 at 3.31 Å)"}, "shortest_distances_of_other_pairs_Å": {"Cs–Tl": 3.97}, "lowest_mixture_of_other_formulas": [{"formula": "Cs3TlF6", "space_group": "P2_1/c", "share_of_atoms": 0.714, "formation_energy_eV_per_atom": -2.65, "structure_is_from": "OQMD"}, {"formula": "Cs3TlF4", "space_group": "R3m", "share_of_atoms": 0.191, "formation_energy_eV_per_atom": -2.619, "structure_is_by_analogy": true}, {"formula": "TlF", "space_group": "Pbcm", "share_of_atoms": 0.095, "formation_energy_eV_per_atom": -1.882, "structure_is_from": "the Materials Project"}], "energy_above_that_mixture_meV_per_atom": 73}, "structure": {"cell": {"a": 4.675, "c": 14.997}, "sites": [["Cs", "4e", 0, 0, 0.3529], ["Tl", "2a", 0, 0, 0], ["F", "4c", 0, 0.5, 0], ["F", "4e", 0, 0, 0.1597]], "relaxed_in": "r²SCAN", "before_relaxation": {"source": "a calculated one from the Alexandria database", "space_group": "I4/mmm", "cell": {"a": 4.765, "c": 15.153}, "sites": [["Cs", "4e", 0, 0, 0.3527], ["Tl", "2a", 0, 0, 0], ["F", "4c", 0, 0.5, 0], ["F", "4e", 0, 0, 0.1601]]}}, "notes_on_the_results": {"notes": ["Through its 6 F, Tl shares corners with 4 Tl (Tl–F–Tl 180°). That count leaves out Cs.", "The relaxed crystal is itself among the listed phases, one from Alexandria.", "No moments survive from a start with parallel spins."]}, "run_times": {"relaxation_and_ground_state": ["The learned potential PET-MAD, first guess at the structure, which DFT may not use (7 atoms): 15 s on 4 vCPUs (AMD EPYC).", "Our DFT code, r²SCAN single point, 4 runs (7 atoms): from 7 s (75 k-points, spin-polarised) to 16 s (576 k-points) on 4 vCPUs (Intel Xeon), summing to 41 s.", "Our DFT code, r²SCAN relaxation (7 atoms, 243 k-points, 5 steps): 16 s on 4 vCPUs (Intel Xeon).", "Our DFT code, r²SCAN single point with band energies (7 atoms, 288 k-points, bands at 128 k-points): 12 s on 4 vCPUs (Intel Xeon).", "Our DFT code, r²SCAN single point with density of states (7 atoms, 147 k-points, 1,176-point k-mesh for the density of states): 13 s on 4 vCPUs (Intel Xeon).", "Our DFT code, r²SCAN+SOC single point with density of states (7 atoms, 147 k-points, 1,176-point k-mesh for the density of states): 16 s on 16 vCPUs (Intel Xeon).", "Together these used 11 vCPU-minutes."]}}